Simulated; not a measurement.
{"formula": "RbYHgBr6", "space_group": "P-31c", "property": "electric field gradients and quadrupole couplings", "method": {"name": "r²SCAN+rVV10", "program": "dft", "known_error": "These runs use's own PAW data, which differ from the ground state's."}, "notes": ["The gradients are for atoms at rest. Vzz is the tensor's principal value of largest size. A coupling is the size of eQVzz/h, for the isotope's tabulated quadrupole moment Q (Stone, IAEA, INDC(NDS)-0833, 2021).", "Spin–orbit coupling is left out, which can move the gradients at and beside Hg. In our tests it moved some heavy elements' by next to nothing, and Bi's in Bi₂Se₃ by over half.", "We haven't compared a gradient at Hg with measurement, so the known error doesn't cover it.", "The remaining notes are on the crystal's structure and ground state.", "The gap of a halide in r²SCAN+rVV10 is typically 25 to 35% too narrow, by our tests."], "caution": "Some of these results are doubtful; see the notes after them.", "structure": {"cell": {"a": 7.266, "c": 14.4}, "sites": [["Rb", "2b", 0, 0, 0], ["Y", "2c", "1/3", "2/3", 0.25], ["Hg", "2d", "2/3", "1/3", 0.25], ["Br", "12i", 0.0022, 0.3785, 0.1358]], "relaxed_in": "r²SCAN+rVV10", "starting_structure": "a calculated one from the Alexandria database"}, "values": {"sites": {"Rb": {"Vzz_1e21_V_per_m2": -0.59, "asymmetry": 0.0, "isotope": "87Rb", "quadrupole_coupling_size_MHz": 1.92, "highest_NQR_line_MHz": 0.959}, "Y": {"Vzz_1e21_V_per_m2": -0.75, "asymmetry": 0.0}, "Hg": {"Vzz_1e21_V_per_m2": -1.23, "asymmetry": 0.0, "Vzz_axis": "along c", "isotope": "201Hg", "quadrupole_coupling_size_MHz": 11.5, "highest_NQR_line_MHz": 5.77}, "Br": {"Vzz_1e21_V_per_m2": -13.5, "asymmetry": 0.94, "isotope": "79Br", "quadrupole_coupling_size_MHz": 101, "highest_NQR_line_MHz": 57.2}}}, "ground_state": {"method": "r²SCAN+rVV10", "program": "dft", "energy_above_hull_meV_per_atom": 46, "magnetic_order": "none"}, "notes_on_the_results": {"notes": ["Where the asymmetry is near 1, Vzz's sign and axis say little."]}, "run_times": {"this_property": ["r²SCAN+rVV10 single point with electric field gradients (18 atoms, 75 k-points): 40 s on 4 vCPUs (Intel Xeon)."]}}